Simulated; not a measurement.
{"material": "amorphous Si₅₄Al₃₁Zr₈Ca₇ oxynitride with 48% N", "family": "silicate glasses and oxynitrides", "design": {"base": "Si", "second": "Al", "second_percent": 31, "third": "Ca", "third_percent": 7, "fourth": "Zr", "fourth_percent": 8, "nitrogen": 48}, "nominal_atomic_percent": {"Al": 12.75, "Ca": 2.88, "N": 28.26, "O": 30.61, "Si": 22.21, "Zr": 3.29}, "method": "One cell of this glass, which learned potentials quenched from the melt and DFT then relaxed. One cell's values scatter about the glass's. Springs kept the hot anions from pairing. So fast a quench leaves more disorder than a real glass has, and the composition may really crystallise or unmix. VASP then calculated the cells in r²SCAN+rVV10 at one k-point, without spin. A cell counts as relaxed if no force is over 0.15 eV/Å. A learned potential proposes how the ions follow a strain or a field, and directions in which it slides are pinned. That can leave one cell's modulus a fifth too high. The moduli are Voigt's averages, an upper bound. Neighbours are counted within 1.32 times the cation's usual distance to its three nearest anions, and their means are over the cations. The mean bond length averages each kind of bond's median. The formation energy is from the elements' crystals and molecules, whose runs had their own cutoff and k-meshes, with no correction. The electrons' responses are plain r²SCAN's. The spectrum is of independent electrons on a finer mesh, with the empty bands raised by HSE06's shift. Tauc's line is fitted where α is 30,000 to 200,000 per cm, and no gap is given where it ends well below the cells' lowest transitions. The index is at 633 nm, from ε∞ in a finite field, with that spectrum's dispersion.", "check_against_measurements": {"summary": "Against measurements on dense films and bulk glasses of oxides and oxynitrides, this method's mean error, and its root-mean-square error in a change, were: density 1% low and 5% (45 cases); Young's modulus 18% low and 21% (29 cases); index 1% high and 3% (34 cases); dielectric constant κ 3% low and 37% (76 cases); Tauc gap 13% low and 23% (31 cases, and 1 with no value). Over amorphous materials of all sorts, they were 1% high and 2% for 50 bond lengths, and 1% high and 13% for 53 coordination numbers. No formation energy or thermal conductivity was compared.", "properties": {"density": {"bar": "met", "least_change_taken_as_resolved": "12%"}, "Young's modulus": {"bar": "missed, with an error in a change of 21% (23% among films), against a bar of 11% and 64% for predicting no change", "least_change_taken_as_resolved": "26%"}, "refractive index": {"bar": "missed, with an error in a change of 4.1% among films, against a bar of 3.5% and 19% for predicting no change", "least_change_taken_as_resolved": "7%"}, "dielectric constant κ": {"bar": "missed, with an error in a change of 37% (45% among films), against a bar of 15% and 90% for predicting no change", "least_change_taken_as_resolved": "45%"}, "Tauc gap": {"bar": "missed, with an error in a change of 23%, against a bar of 9% and 39% for predicting no change", "least_change_taken_as_resolved": "26%"}, "mean bond length": {"bar": "missed, with an error in a change of 2.7% among films, against a bar of 2% and 22% for predicting no change", "least_change_taken_as_resolved": "4%"}, "mean coordination number": {"bar": "missed, with an error in a change of 13% (15% among films), against a bar of 10% and 69% for predicting no change", "least_change_taken_as_resolved": "17%"}}}, "atoms_in_the_cell": {"Al": 12, "Ca": 3, "N": 28, "O": 31, "Si": 23, "Zr": 3}, "density_g_per_cm3": 3.069, "youngs_modulus_gpa": 150.773, "mean_coordination": 4.415, "mean_bond_length_angstrom": 1.891, "formation_energy_ev_per_atom": -2.165, "bulk_modulus_gpa": 115.633, "shear_modulus_gpa": 58.773, "failures": [], "structure_from_the_learned_potential": {"cubic_cell_side_angstrom": 10.698, "positions_angstrom": {"Al": [[1.685, 1.582, 4.181], [6.438, 8.887, 0.09], [3.185, 9.36, 9.504], [6.289, 7.924, 7.996], [8.355, 10.607, 2.213], [2.97, 10.676, 1.826], [10.429, 4.988, 9.157], [5.15, 10.557, 8.497], [2.434, 5.852, 8.329], [8.343, 9.968, 8.456], [2.208, 2.581, 1.372], [5.373, 0.987, 0.765]], "Ca": [[3.372, 2.901, 9.153], [8.299, 3.58, 4.106], [5.803, 5.62, 2.684]], "N": [[2.014, 7.341, 7.314], [1.368, 8.666, 9.407], [9.814, 1.16, 0.699], [4.323, 7.851, 5.498], [0.557, 0.803, 8.584], [0.52, 7.802, 1.36], [2.476, 9.9, 6.53], [0.57, 0.213, 4.857], [4.498, 8.725, 8.186], [3.385, 0.451, 8.804], [2.022, 3.395, 4.634], [7.446, 9.148, 1.519], [1.822, 8.264, 4.253], [7.085, 8.192, 6.381], [9.715, 8.935, 7.618], [3.041, 9.1, 0.739], [8.053, 3.254, 10.591], [1.848, 2.024, 6.907], [1.154, 1.698, 2.484], [6.647, 0.2, 7.495], [8.481, 10.288, 5.564], [9.665, 2.014, 6.245], [5.762, 10.127, 4.79], [9.117, 1.274, 3.4], [6.903, 1.97, 5.593], [5.304, 7.421, 0.326], [2.977, 0.101, 3.838], [8.424, 0.938, 9.151]], "O": [[2.954, 6.429, 1.013], [7.24, 1.048, 1.138], [8.843, 6.802, 2.66], [6.643, 3.568, 8.354], [3.57, 1.522, 1.088], [7.29, 8.774, 9.237], [4.198, 7.746, 2.839], [9.881, 3.495, 2.058], [5.444, 2.348, 10.276], [3.183, 5.768, 4.069], [4.913, 10.572, 2.187], [1.412, 5.21, 9.72], [4.317, 2.937, 6.13], [0.742, 5.651, 3.196], [4.954, 1.888, 3.811], [1.222, 10.569, 0.526], [10.258, 3.445, 8.323], [1.41, 2.45, 10.504], [6.317, 6.361, 8.671], [9.624, 7.617, 5.259], [3.902, 5.622, 9.239], [7.648, 4.608, 2.149], [5.859, 4.841, 0.026], [2.358, 4.192, 2.012], [6.067, 4.215, 4.417], [10.377, 6.494, 8.33], [5.456, 10.328, 10.279], [9.185, 9.229, 3.188], [9.775, 5.204, 0.163], [6.689, 7.719, 3.774], [2.566, 4.458, 7.29]], "Si": [[10.23, 1.882, 2.238], [5.288, 6.129, 9.865], [8.768, 4.257, 1.08], [5.961, 8.405, 5.111], [2.717, 3.319, 6.181], [6.884, 0.248, 5.801], [3.897, 7.7, 1.224], [3.287, 7.413, 4.188], [2.053, 4.697, 3.567], [8.33, 1.577, 10.666], [9.666, 0.718, 5.024], [1.879, 9.852, 4.903], [0.527, 1.062, 10.29], [4.707, 0.277, 3.762], [7.959, 8.132, 2.731], [0.439, 7.931, 8.098], [1.286, 8.885, 0.369], [2.112, 0.481, 7.678], [3.327, 8.388, 6.902], [0.161, 2.155, 7.482], [5.545, 2.833, 5.031], [6.496, 3.548, 9.969], [8.796, 8.652, 6.183]], "Zr": [[7.828, 2.163, 7.56], [10.575, 7.625, 3.496], [1.068, 5.867, 1.001]]}}, "structure_relaxed_by_dft": {"cubic_cell_side_angstrom": 10.681, "positions_angstrom": {"Al": [[1.689, 1.574, 4.154], [6.44, 8.856, 0.081], [3.198, 9.334, 9.485], [6.287, 7.88, 7.977], [8.373, 10.583, 2.193], [2.967, 10.662, 1.798], [10.389, 4.989, 9.148], [5.158, 10.537, 8.483], [2.396, 5.853, 8.3], [8.304, 9.968, 8.434], [2.214, 2.594, 1.363], [5.375, 0.965, 0.753]], "Ca": [[3.372, 2.911, 9.122], [8.21, 3.539, 4.057], [5.71, 5.59, 2.703]], "N": [[2.0, 7.356, 7.293], [1.366, 8.65, 9.396], [9.79, 1.166, 0.705], [4.33, 7.834, 5.489], [0.564, 0.793, 8.594], [0.53, 7.786, 1.372], [2.506, 9.905, 6.513], [0.58, 0.216, 4.84], [4.505, 8.7, 8.167], [3.397, 0.444, 8.805], [2.04, 3.375, 4.621], [7.467, 9.118, 1.494], [1.842, 8.253, 4.247], [7.079, 8.159, 6.362], [9.692, 8.94, 7.623], [3.049, 9.081, 0.732], [8.023, 3.265, 10.581], [1.844, 2.028, 6.936], [1.138, 1.732, 2.476], [6.657, 0.206, 7.489], [8.466, 10.26, 5.54], [9.65, 1.986, 6.258], [5.749, 10.108, 4.78], [9.097, 1.269, 3.403], [6.898, 1.972, 5.588], [5.302, 7.397, 0.319], [2.97, 0.101, 3.801], [8.415, 0.957, 9.13]], "O": [[2.958, 6.405, 0.998], [7.228, 1.051, 1.146], [8.866, 6.762, 2.654], [6.623, 3.58, 8.331], [3.577, 1.535, 1.086], [7.278, 8.747, 9.209], [4.207, 7.727, 2.831], [9.814, 3.511, 2.064], [5.443, 2.302, 10.222], [3.212, 5.751, 4.064], [4.916, 10.562, 2.174], [1.394, 5.208, 9.702], [4.302, 2.905, 6.173], [0.76, 5.634, 3.205], [4.941, 1.893, 3.829], [1.24, 10.559, 0.563], [10.217, 3.447, 8.313], [1.408, 2.46, 10.487], [6.323, 6.325, 8.677], [9.652, 7.638, 5.269], [3.879, 5.634, 9.186], [7.564, 4.625, 2.136], [5.768, 4.793, 0.029], [2.397, 4.193, 2.012], [6.019, 4.221, 4.446], [10.364, 6.481, 8.291], [5.456, 10.288, 10.261], [9.203, 9.207, 3.168], [9.727, 5.224, 0.159], [6.697, 7.696, 3.751], [2.531, 4.476, 7.249]], "Si": [[10.198, 1.901, 2.244], [5.26, 6.108, 9.849], [8.712, 4.289, 1.083], [5.962, 8.386, 5.087], [2.7, 3.307, 6.181], [6.879, 0.247, 5.791], [3.9, 7.682, 1.217], [3.298, 7.399, 4.184], [2.072, 4.686, 3.564], [8.308, 1.586, 10.649], [9.655, 0.713, 5.021], [1.893, 9.841, 4.893], [0.526, 1.062, 10.291], [4.701, 0.28, 3.747], [7.972, 8.101, 2.707], [0.427, 7.934, 8.083], [1.288, 8.871, 0.375], [2.123, 0.477, 7.686], [3.333, 8.379, 6.885], [0.154, 2.14, 7.495], [5.52, 2.827, 5.06], [6.468, 3.535, 9.949], [8.781, 8.643, 6.182]], "Zr": [[7.82, 2.183, 7.549], [10.581, 7.61, 3.506], [1.066, 5.858, 1.0]]}}, "run_times": ["melt and quench on the learned potential PET-MAD-S 1.6 (with VASP's single points, to correct its pressure), 6 runs (97 to 102 atoms): 3,071 to 6,749 s each on 4 vCPUs (AMD EPYC, Intel Xeon).", "r²SCAN+rVV10 relaxation in VASP, 6 runs (97 to 102 atoms): 285 to 573 s each on 16 vCPUs (AMD EPYC).", "r²SCAN response to a field in VASP, 4 runs (97 to 102 atoms): 928 to 1,617 s each on 16 vCPUs (AMD EPYC).", "r²SCAN+rVV10 force constants in VASP, 4 runs (97 to 102 atoms): 465 to 506 s each on 16 vCPUs (AMD EPYC).", "r²SCAN+rVV10 elastic constants in VASP, 6 runs (97 to 102 atoms): 695 to 1,427 s each on 16 vCPUs (AMD EPYC).", "HSE06 levels in VASP, 4 runs (97 to 102 atoms): 126 to 212 s each on 16 vCPUs (AMD EPYC, Intel Xeon).", "r²SCAN optical spectrum in VASP, 4 runs (97 to 102 atoms): 449 to 605 s each on 16 vCPUs (AMD EPYC)."]}